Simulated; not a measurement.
{"formula": "Ti2Si2O7", "space_group": "C2/m", "property": "relaxed structure and formation energy", "method": {"name": "r²SCAN+U (U = 1.4 eV on Ti)", "program": "dft", "known_error": "On oxides and halides with a U in our tests, it missed measured formation enthalpies by 0.03 eV per atom and volumes by 1% on average. Its competing phases and elements may have used one too. Put on one zero, their energies agreed within 0.13 meV per atom in nine of ten, but about one magnetic run in fifty ended in another state."}, "notes": ["The hull is built from a list of measured and predicted phases of these elements, in the same method. Most of those were relaxed by a learned potential and then loosely by DFT, which in a few left the potential's cell as it was.", "The energies of the metals with a U, and of O₂, F₂ and Cl₂, each have a shift that is fitted to measured formation enthalpies.", "A label such as O1 counts that element's sites, in the structure's order.", "The formation energy is relative to Ti's fitted energy, diamond Si and O₂'s fitted energy.", "Our list of phases has no other structure of this formula, so none was compared.", "In our tests on six oxides and oxyhalides of Ti or V with one d electron, the gap in r²SCAN with a U was 0.1 to 0.7 eV too narrow in three, but about 0.8 too wide in the three whose measured gaps are only 0.1 to 0.2 eV.", "r²SCAN+U can choose the wrong magnetic order, or give one to a crystal that really has none.", "A U can give moments to a compound with one d electron that really has none, as it does the metal SrVO₃, and VO₂, whose ions really pair."], "caution": "Some of these results are doubtful; see the notes after them.", "values": {"formation_energy_eV_per_atom": -3.147, "energy_above_hull_meV_per_atom": 3, "band_gap_eV": 2.05, "gap_is_direct": false, "least_direct_gap_eV": 2.07, "density_g_per_cm3": 3.6, "volume_Å3_per_atom": 11.06, "magnetic_order": "antiferromagnetic", "kind_of_order_is_decided_in_this_method": true, "net_moment_μB_per_formula_unit": 0.0, "dimensions_of_bonding": 3, "is_polar": false, "nearest_neighbours_Å": {"Si–O": 1.61, "Ti–O": 2.06}, "neighbours": {"Ti": "6 O (2 at 2.06, 2 at 2.07 and 2 at 2.10 Å)", "Si": "4 O (1 at 1.61 and 3 at 1.63 Å) [SiO₄ tetrahedron, angles 103 to 114°]", "O1": "2 Si at 1.61 Å (180° apart)", "O2": "1 Si at 1.63 Å and 2 Ti at 2.06 Å", "O3": "1 Si at 1.63 Å and 2 Ti at 2.07 and 2.10 Å"}, "shortest_distances_of_other_pairs_Å": {"Ti–Ti": 3.19, "Si–Si": 3.21, "Ti–Si": 3.23}, "lowest_mixture_of_other_formulas": [{"formula": "Ti2SiO5", "space_group": "I4_1/amd", "share_of_atoms": 0.727, "formation_energy_eV_per_atom": -3.162, "structure_is_from": "our own calculations"}, {"formula": "SiO2", "space_group": "P3_221", "share_of_atoms": 0.273, "formation_energy_eV_per_atom": -3.12, "structure_is_from": "the Materials Project"}], "energy_above_that_mixture_meV_per_atom": 3}, "structure": {"cell": {"a": 6.401, "b": 8.435, "c": 4.606, "beta": 101.97}, "sites": [["Ti", "4g", 0, 0.3106, 0], ["Si", "4i", 0.2282, 0, 0.4067], ["O", "2c", 0, 0, 0.5], ["O", "4i", 0.3957, 0, 0.7249], ["O", "8j", 0.2397, 0.1589, 0.2075]], "relaxed_in": "r²SCAN+U (U = 1.4 eV on Ti)", "before_relaxation": {"source": "a calculated one from the Open Quantum Materials Database", "space_group": "C2/m", "cell": {"a": 6.352, "b": 8.289, "c": 4.691, "beta": 102.02}, "sites": [["Ti", "4g", 0, 0.3156, 0], ["Si", "4i", 0.2274, 0, 0.4022], ["O", "2c", 0, 0, 0.5], ["O", "4i", 0.3979, 0, 0.7179], ["O", "8j", 0.238, 0.1625, 0.2059]]}}, "notes_on_the_results": {"notes": ["A learned potential took the relaxation's first steps, and DFT finished it. Its relaxation looked for no distortion of lower symmetry, except any that an order of spins or orbitals brings. A separate calculation of its harmonic phonons, in the same method, gave an imaginary mode. That may mean that the crystal would distort at 0 K, but in a metal or a magnet it can also be only an error of that calculation. These values are for the structure as given.", "Through its 6 O, Ti shares edges with 3 Ti, and corners with 6 Si. Through its 4 O, Si shares corners with 6 Ti and 1 Si (Si–O–Si 180°).", "Occupations of the d shells' natural orbitals, out of 1 for each spin, with U = 1.4 eV on Ti: Ti, majority 0.99, 0.21, 0.20, 0.10 × 2 and minority 0.19 × 2, 0.09 × 2, 0.06.", "The electrons with a U may settle in several states, and this is the lowest that a search found in this cell.", "The band gap is indirect, from the zone-boundary point k = (0.5, 0.5, −0.5) to the zone-boundary point k = (0, 1, 0.5). The least direct gap lies at the zone-boundary point k = (0, 1, 0.5). Here k is in the reciprocal axes of the conventional cell."]}, "run_times": {"relaxation_and_ground_state": ["The learned potential PET-MAD, first guess at the structure, which DFT may not use (11 atoms): 13 s on 4 vCPUs (AMD EPYC).", "r²SCAN+U single point, 2 runs (11 atoms, 80 k-points, spin-polarised): 13 to 15 s each on 4 vCPUs (AMD EPYC).", "r²SCAN+U search for the lowest filling of the orbitals, 3 runs (11 atoms, spin-polarised, light settings): from 10 s (24 k-points) to 56 s (3×3×3 k-mesh) on 4 vCPUs (AMD EPYC), summing to 1.9 min.", "r²SCAN+U single point, 19 runs: from 8 s (11 atoms, 80 k-points, light settings) to 20 s (22 atoms, 40 k-points, spin-polarised, light settings) on 4 vCPUs (AMD EPYC), summing to 4.1 min.", "r²SCAN+U single point, 5 runs (spin-polarised): from 7 s (22 atoms, 48 k-points, light settings) to 15 s (11 atoms, 324 k-points) on 16 vCPUs (AMD EPYC), summing to 49 s.", "r²SCAN+U relaxation, 5 runs (11 atoms, spin-polarised): from 13 s (80 k-points, 5 steps) to 18 s (80 k-points, 8 steps) on 16 vCPUs (AMD EPYC), summing to 77 s.", "r²SCAN+U single point with band energies, 3 runs (11 atoms, 324 k-points, spin-polarised): from 12 s (bands at 37 k-points) to 23 s (bands at 147 k-points) on 16 vCPUs (AMD EPYC), summing to 47 s.", "Together these used 73 vCPU-minutes."]}}